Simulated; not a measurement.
{"formula": "Mn13Ge2", "space_group": "P-1", "property": "relaxed structure and formation energy", "method": {"name": "r²SCAN", "program": "dft", "known_error": "On magnetic metals in our tests, it missed measured formation enthalpies by 0.08 eV per atom and volumes by 2% on average. Its competing phases and elements may have used any of our builds. Put on one zero, their energies agreed within 0.13 meV per atom in nine of ten, but about one magnetic run in fifty ended in another state."}, "notes": ["A learned potential took the relaxation's first steps, and DFT finished it. No distortion of lower symmetry was looked for, except any that an order of spins or orbitals brings, so the crystal may be unstable against one.", "The hull is built from a list of measured and predicted phases of these elements, in the same method. Most of those were relaxed by a learned potential and then loosely by DFT, which in a few left the potential's cell as it was.", "In our tests the cohesive energies of 22 transition metals missed by 0.4 eV per atom on average, and a compound carries its elements' errors in proportion.", "The states at the Fermi level are averaged over about 0.1 eV.", "A label such as Mn1 counts that element's sites, in the structure's order.", "The formation energy is relative to antiferromagnetic δ-Mn (lower in r²SCAN than its usual form) and diamond Ge.", "Our list of phases has no other structure of this formula, so none was compared.", "r²SCAN can give a metal moments that are too large, or that the real one lacks, and can choose the wrong order.", "r²SCAN's large moments on Mn made several metals' volumes over 5% too large in our tests."], "caution": "Some of these results are doubtful; see the notes after them.", "values": {"formation_energy_eV_per_atom": -0.037, "energy_above_hull_meV_per_atom": 51, "cohesive_energy_eV_per_atom": 3.35, "band_gap_eV": 0.0, "states_at_fermi_level_per_eV_per_atom": 0.52, "unenhanced_sommerfeld_coefficient_mJ_per_K2_per_mol_of_atoms": 1.24, "density_g_per_cm3": 6.43, "volume_Å3_per_atom": 14.8, "magnetic_order": "antiferromagnetic", "kind_of_order_is_decided_in_this_method": true, "net_moment_μB_per_formula_unit": 0.0, "dimensions_of_bonding": 3, "is_polar": false, "nearest_neighbours_Å": {"Mn–Ge": 2.57, "Mn–Mn": 2.62}, "neighbours": {"Mn1": "2 Ge at 2.57 Å and 10 Mn at 2.67 to 3.03 Å", "Mn2": "11 Mn at 2.62 to 3.13 Å and 2 Ge at 2.83 and 2.85 Å", "Mn3 and Mn7": "1 Ge at 2.61 to 2.71 Å and 11 Mn at 2.62 to 3.06 Å", "Mn4": "10 Mn at 2.62 to 3.03 Å and 2 Ge at 2.64 and 2.69 Å", "Mn5": "11 Mn at 2.62 to 3.04 Å and 2 Ge at 2.65 and 3.15 Å", "Mn6": "10 Mn at 2.64 to 3.13 Å and 2 Ge at 2.67 and 3.21 Å", "Ge": "12 Mn at 2.57 to 3.21 Å"}, "shortest_distances_of_other_pairs_Å": {"Ge–Ge": 3.24}, "lowest_mixture_of_other_formulas": [{"formula": "Mn4Ge", "space_group": "I4/m", "share_of_atoms": 0.667, "formation_energy_eV_per_atom": -0.132, "structure_is_from": "our own calculations"}, {"formula": "Mn", "share_of_atoms": 0.333}], "energy_above_that_mixture_meV_per_atom": 51}, "structure": {"cell": {"a": 6.523, "b": 6.766, "c": 7.198, "alpha": 122.34, "beta": 120.09, "gamma": 86.91}, "sites": [["Mn", "1a", 0, 0, 0], ["Mn", "2i", 0.1488, 0.4718, 0.4211], ["Mn", "2i", 0.2573, 0.9372, 0.7879], ["Mn", "2i", 0.3779, 0.4016, 1.1676], ["Mn", "2i", 0.0827, 0.7371, 0.2259], ["Mn", "2i", 0.2207, 0.2148, 0.6159], ["Mn", "2i", 0.3114, 0.6797, 0.9856], ["Ge", "2i", 0.4575, 0.1608, 0.3862]], "relaxed_in": "r²SCAN", "before_relaxation": {"source": "a calculated one from the Alexandria database", "space_group": "P-1", "cell": {"a": 5.597, "b": 5.806, "c": 6.702, "alpha": 114.03, "beta": 114.23, "gamma": 91.51}, "sites": [["Mn", "1a", 0, 0, 0], ["Mn", "2i", 0.0566, 0.4544, 0.3187], ["Mn", "2i", 0.1164, 0.9315, 0.6624], ["Mn", "2i", 0.198, 0.3999, 0.9988], ["Mn", "2i", 0.2513, 0.8563, 0.3182], ["Mn", "2i", 0.3239, 0.3328, 0.6739], ["Mn", "2i", 0.3971, 0.7938, 0.9964], ["Ge", "2i", 0.4728, 0.2509, 0.3298]]}}, "notes_on_the_results": {"notes": ["The crystal's relaxation moved far from the starting structure."]}, "run_times": {"relaxation_and_ground_state": ["The learned potential PET-OMat, first guess at the structure, which DFT may not use (15 atoms): 8 s on 4 vCPUs (Intel Xeon).", "r²SCAN single point, 47 runs (spin-polarised): from 15 s (15 atoms, 210 k-points, light settings) to 2.6 min (30 atoms, 200 k-points) on 16 vCPUs, summing to 32 min.", "r²SCAN single point, 31 runs (15 atoms, spin-polarised): from 32 s (6×6×6 k-mesh, light settings) to 5.1 min (420 k-points) on 4 vCPUs, summing to 55 min.", "r²SCAN single point, 6 runs (spin-polarised, light settings): from 3 s (15 atoms, 210 k-points) to 4 s (30 atoms, 120 k-points) on one H100 GPU, summing to 21 s.", "r²SCAN relaxation, 6 runs (spin-polarised): from 50 s (30 atoms, 96 k-points, 4 steps) to 4.2 min (30 atoms, 96 k-points, 16 steps) on 16 vCPUs, summing to 14 min.", "r²SCAN relaxation, 2 runs (spin-polarised): 5 s (15 atoms, 175 k-points, 4 steps) and 7 s (30 atoms, 200 k-points, 5 steps) on one H100 GPU.", "r²SCAN single point, with its SCF unconverged (15 atoms, 294 k-points, spin-polarised, light settings): 15 min on 4 vCPUs (Intel Xeon 6975P-C).", "r²SCAN single point, with its SCF unconverged (15 atoms, 294 k-points, spin-polarised, light settings): 6.1 min on 16 vCPUs (AMD EPYC).", "r²SCAN single point (15 atoms, 294 k-points, spin-polarised, light settings): 5.2 min on one H100 GPU.", "r²SCAN single point (15 atoms, 294 k-points, spin-polarised, light settings): 12 min on 32 vCPUs (Intel Xeon).", "r²SCAN single point with band energies (30 atoms, 200 k-points, bands at 274 k-points, spin-polarised): 7.7 min on 16 vCPUs (Intel Xeon).", "Together these used 27 vCPU-hours and 5.7 min of an H100."]}}